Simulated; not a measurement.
{"guest": "Sn", "face": "γ-TiAl(110)", "about": "Sn in place of Al, from the face inwards. That bears on whether it gathers at the face of a growing film of TiAl, or is buried in it. The face was cut from the crystal with a = 2.81, c = 4.06 Å, with Al outermost. Its indices are those of the usual four-atom cell, whose a is √2 times that one. In r²SCAN+rVV10 a thinner clean slab has a lower magnetic state, which isn't used.", "method": "Plane-wave PAW DFT in VASP 6.6.1, with its usual datasets at 450 eV. rev-vdW-DF2 made the structures, from the proposals of the learned potential PET-MAD. RPBE, BEEF-vdW and r²SCAN+rVV10 are single points on those, with all lengths scaled to each one's own lattice. The face is an ideal one, in a small cell with no other defect, and energies are electronic unless they say otherwise. The slab is Al30Ti24, 11.2 Å thick with its lowest 18 atoms held, in a cell of 0.68 nm² by 24.7 Å. Its k-mesh is 3×3 for structures and 4×4 shifted for energies, which are extrapolated from a Gaussian smearing of 0.2 eV, and have a dipole correction. The slab's runs have no spin, and each state was tested for a magnet from one start in rev-vdW-DF2. Against rev-vdW-DF2's, lengths are +1.2% in RPBE, +0.4% in BEEF-vdW, +0.0% in r²SCAN+rVV10. The guest is counted from solid α-Sn, and the atom that it replaces from solid Al, which needn't be in equilibrium with this compound.", "search": "One Al atom was replaced in each of 3 of its planes. At each site, PET-MAD relaxed 32 starts up to 1.5 Å off the site, and DFT the lowest one or two that stayed within 2.4 Å of it and left the other atoms on theirs. Any structure in which whole planes of the film had slid was set aside, even if lower, since these values are for the unfaulted film. The guest may be lower between the atoms, on top of the face, or where a neighbour has filled the site, none of which is sought here, and nor is any barrier.", "known_errors": ["Our check against measurements, mostly quoted ones, had only lone atoms in pure metals, with no halogen and only two on a lattice site. It added the interstitials' zero-point energies. For the deepest H's energy against the enthalpy of solution in the bulk, in 14 cases (H), rev-vdW-DF2 was off by a mean 0.11 eV (24% of their mean size), and by 21% in the changes between them, which met our mark. The first figure is 42% in RPBE, 52% in BEEF-vdW and 23% in r²SCAN+rVV10. For the face's state against the deepest, beside the enthalpy of segregation, in 15 cases (C, S, Si and H), rev-vdW-DF2 was off by a mean 0.29 eV (23% of their mean size), and by 56% in the changes between them, which missed our mark. The first figure is 25% in RPBE, 25% in BEEF-vdW and 30% in r²SCAN+rVV10. Those on a lattice site were off by 0.70 eV (50%) and 0.75 eV (79%), against measurements that we had marked beforehand as weak.", "In random samples, the differences between a case's states and tops moved by a mean 0.01 eV (1% of their mean size) and at most 0.10 eV, in 174 cases, with two more k-points each way in rev-vdW-DF2. Lone atoms' formation energies then moved by a mean 0.01 eV (1% of their mean size) and at most 0.14 eV, in 171 cases. The Bader charges' grid wasn't tested.", "Our DFT code, a second code with its own datasets, differed on the energies between states and tops by a mean 0.02 eV (1% of their mean size) and at most 0.14 eV, in 122 cases, and in r²SCAN+rVV10 by a mean 0.02 eV (1% of their mean size) and at most 0.15 eV, in 122 cases. It didn't repeat the formation energies.", "On lattice sites, a larger slab moved those differences in rev-vdW-DF2 by a mean 0.11 eV (13% of their mean size) and at most 0.53 eV, in 18 cases, and the formation energies by a mean 0.09 eV (5% of their mean size) and at most 0.59 eV, in 20 cases.", "Between the atoms, a larger slab moved those differences in rev-vdW-DF2 by a mean 0.08 eV (4% of their mean size) and at most 0.37 eV, in 9 cases, and the formation energies by a mean 0.05 eV (4% of their mean size) and at most 0.20 eV, in 9 cases.", "With three times the starts, on the same potential, 1 of 119 states and 1 of 15 tops were new or over 0.05 eV lower."], "sites": [{"site_under_the_outermost_atoms_Å": 0.0, "the_guest_lies": "in the site", "formation_energy_eV": {"rev-vdW-DF2": -0.47, "RPBE": -0.43, "BEEF-vdW": -0.44, "r²SCAN+rVV10": -0.53, "range": "0.10 eV, 21% of their mean size", "signs": "agree"}, "energy_over_that_at_5.5_Å_eV": {"rev-vdW-DF2": -0.72, "RPBE": -0.84, "BEEF-vdW": -0.89, "r²SCAN+rVV10": -0.75, "range": "0.17 eV, 21% of their mean size", "signs": "agree"}, "in_rev-vdW-DF2": {"move_off_the_site_Å": 0.17, "height_over_the_clean_face's_outermost_atoms_Å": 0.17, "nearest_neighbours_Å": {"Al": [2.86, 2.86, 2.91], "Ti": [2.91, 2.91, 2.91, 2.91]}, "bader_charge_e": -0.99, "largest_move_of_a_film_atom_Å": 0.04, "it_and_its_neighbours_Å": "Sn 0.00 0.00 0.17; Al 0.93 -2.69 -0.01; Al -0.93 2.69 -0.01; Al 0.00 0.00 -2.73; Ti -2.41 0.65 -1.32; Ti 2.41 -0.65 -1.32; Ti -1.50 -2.01 -1.31; Ti 1.50 2.01 -1.31"}}, {"site_under_the_outermost_atoms_Å": 2.7, "the_guest_lies": "in the site", "formation_energy_eV": {"rev-vdW-DF2": 0.26, "RPBE": 0.41, "BEEF-vdW": 0.45, "r²SCAN+rVV10": 0.25, "range": "0.20 eV, 58% of their mean size", "signs": "agree"}, "energy_over_that_at_5.5_Å_eV": {"rev-vdW-DF2": 0.01, "RPBE": 0.0, "BEEF-vdW": 0.0, "r²SCAN+rVV10": 0.03, "range": "0.03 eV, of values near zero", "signs": "too near zero to tell"}, "in_rev-vdW-DF2": {"move_off_the_site_Å": 0.02, "height_over_the_clean_face's_outermost_atoms_Å": -2.71, "nearest_neighbours_Å": {"Al": [2.82, 2.86, 2.86, 2.88], "Ti": [2.89, 2.89, 2.9, 2.9, 2.9, 2.9, 2.9, 2.9]}, "bader_charge_e": -1.42, "largest_move_of_a_film_atom_Å": 0.11, "it_and_its_neighbours_Å": "Sn 0.00 0.00 -2.71; Al 0.00 0.00 0.10; Al 0.94 -2.70 -2.72; Al -0.94 2.70 -2.72; Al 0.00 0.00 -5.60; Ti -1.49 -2.02 -4.15; Ti 1.49 2.02 -4.15; Ti -1.49 -2.02 -1.26; Ti 1.48 2.02 -1.26; Ti -2.42 0.66 -4.16; Ti 2.42 -0.66 -4.16; Ti 2.42 -0.67 -1.26; Ti -2.42 0.67 -1.26"}}, {"site_under_the_outermost_atoms_Å": 5.5, "the_guest_lies": "in the site", "formation_energy_eV": {"rev-vdW-DF2": 0.25, "RPBE": 0.41, "BEEF-vdW": 0.45, "r²SCAN+rVV10": 0.22, "range": "0.23 eV, 69% of their mean size", "signs": "agree"}, "in_rev-vdW-DF2": {"move_off_the_site_Å": 0.03, "height_over_the_clean_face's_outermost_atoms_Å": -5.51, "nearest_neighbours_Å": {"Al": [2.84, 2.86, 2.86, 2.87], "Ti": [2.88, 2.88, 2.88, 2.88, 2.88, 2.89, 2.89, 2.89]}, "bader_charge_e": -1.46, "largest_move_of_a_film_atom_Å": 0.1, "it_and_its_neighbours_Å": "Sn 0.00 0.00 -5.51; Al 0.00 0.00 -8.35; Al -0.94 2.70 -5.53; Al 0.93 -2.70 -5.52; Al 0.00 0.00 -2.64; Ti -1.49 -2.02 -4.11; Ti 1.49 2.02 -4.11; Ti 2.43 -0.66 -4.10; Ti -2.43 0.66 -4.10; Ti 1.49 2.02 -6.93; Ti -1.49 -2.02 -6.93; Ti -2.43 0.66 -6.93; Ti 2.43 -0.67 -6.93"}}], "run_times": ["rev-vdW-DF2 single points on a crystal at several volumes in VASP, 3 runs (1 to 2 atoms): 267 to 444 s each on 16 vCPUs (AMD EPYC, Intel Xeon).", "RPBE single points on a crystal at several volumes in VASP, 3 runs (1 to 2 atoms): 19 to 44 s each on 16 vCPUs (AMD EPYC, Intel Xeon).", "BEEF-vdW single points on a crystal at several volumes in VASP, 3 runs (1 to 2 atoms): 256 to 406 s each on 16 vCPUs (AMD EPYC, Intel Xeon).", "r²SCAN+rVV10 single points on a crystal at several volumes in VASP, 3 runs (1 to 2 atoms): 100 to 303 s each on 16 vCPUs (AMD EPYC).", "a search with the learned potential PET-MAD, 4 runs (54 atoms): 42 to 64 s each on 16 vCPUs (AMD EPYC).", "rev-vdW-DF2 relaxation of a slab in VASP, with the learned potential PET-MAD choosing the steps, 5 runs (54 atoms): 562 to 1,542 s each on 16 vCPUs (AMD EPYC, Intel Xeon).", "rev-vdW-DF2 single point on a slab in VASP, with Bader's charges by critic2, 4 runs (54 atoms): 651 to 972 s each on 16 vCPUs (AMD EPYC).", "RPBE, BEEF-vdW and r²SCAN+rVV10 single points on a slab in VASP, 4 runs (54 atoms): 2,292 to 4,951 s each on 16 vCPUs (AMD EPYC, Intel Xeon).", "rev-vdW-DF2 test for spin in VASP, 4 runs (54 atoms): 702 to 1,900 s each on 16 vCPUs (AMD EPYC, Intel Xeon)."]}